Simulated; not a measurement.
{"formula": "Ti2Rh5Pt", "space_group": "Pbam", "property": "relaxed structure and formation energy", "method": {"name": "r²SCAN", "program": "dft", "known_error": "On alloys and other crystals with few anions or none in our tests, it missed measured formation enthalpies by 0.05 eV per atom and volumes by 1.5% on average. Its competing phases and elements may have used any of our builds. Put on one zero, their energies agreed within 0.13 meV per atom in nine of ten, but about one magnetic run in fifty ended in another state."}, "notes": ["A learned potential took the relaxation's first steps, and DFT finished it. No distortion of lower symmetry was looked for, except any that an order of spins or orbitals brings, so the crystal may be unstable against one.", "The values with spin–orbit coupling rest on a further run, with no atom moved. All the others leave it out.", "The hull is built from a list of measured and predicted phases of these elements, in the same method. Most of those were relaxed by a learned potential and then loosely by DFT, which in a few left the potential's cell as it was.", "In our tests the cohesive energies of 22 transition metals missed by 0.4 eV per atom on average, and a compound carries its elements' errors in proportion.", "The states at the Fermi level are averaged over about 0.1 eV.", "A label such as Rh1 counts that element's sites, in the structure's order.", "The formation energy is relative to ω-Ti (lower in r²SCAN than its usual form), fcc Rh and fcc Pt.", "Our list of phases has no other structure of this formula, so none was compared."], "structure": {"cell": {"a": 5.417, "b": 10.837, "c": 3.842}, "sites": [["Ti", "4g", 0.2434, 0.1278, 0], ["Rh", "2b", 0, 0, 0.5], ["Rh", "4g", 0.2503, 0.3739, 0], ["Rh", "4h", 0.0016, 0.7509, 0.5], ["Pt", "2d", 0, 0.5, 0.5]], "relaxed_in": "r²SCAN", "before_relaxation": {"source": "a guess, made by putting other elements into another crystal's structure, and relaxing or resizing it with learned potentials", "space_group": "Pbam", "cell": {"a": 5.427, "b": 10.857, "c": 3.849}, "sites": [["Ti", "4g", 0.2437, 0.1281, 0], ["Rh", "2b", 0, 0, 0.5], ["Rh", "4g", 0.2497, 0.3744, 0], ["Rh", "4h", 0.0032, 0.7502, 0.5], ["Pt", "2d", 0, 0.5, 0.5]]}}, "values": {"formation_energy_eV_per_atom": -0.747, "energy_above_hull_meV_per_atom": 0, "cohesive_energy_eV_per_atom": 6.03, "band_gap_eV": 0.0, "states_at_fermi_level_per_eV_per_atom": 0.62, "unenhanced_sommerfeld_coefficient_mJ_per_K2_per_mol_of_atoms": 1.46, "density_g_per_cm3": 11.86, "volume_Å3_per_atom": 14.1, "magnetic_order": "none", "formation_energy_with_spin_orbit_eV_per_atom": -0.744, "band_gap_with_spin_orbit_eV": 0.0, "states_at_fermi_level_with_spin_orbit_per_eV_per_atom": 0.62, "dimensions_of_bonding": 3, "is_polar": false, "nearest_neighbours_Å": {"Ti–Rh": 2.67, "Rh–Rh": 2.7, "Rh–Pt": 2.71}, "neighbours": {"Ti": "10 Rh at 2.67 to 2.75 Å and 2 Pt at 2.75 Å [cuboctahedron]", "Rh1": "6 Rh (2 at 2.70 and 4 at 2.72 Å), 2 Pt at 2.71 Å and 4 Ti at 2.71 Å [cuboctahedron]", "Rh2": "4 Ti (2 at 2.67 and 2 at 2.75 Å), 6 Rh (2 at 2.70 and 4 at 2.72 Å) and 2 Pt at 2.72 Å [cuboctahedron]", "Rh3": "4 Ti (2 at 2.68 and 2 at 2.72 Å), 7 Rh (3 at 2.70, 2 at 2.71 and 2 at 2.72 Å) and 1 Pt at 2.72 Å [cuboctahedron]", "Pt": "8 Rh (2 at 2.71 and 6 at 2.72 Å) and 4 Ti at 2.75 Å [cuboctahedron]"}, "shortest_distances_of_other_pairs_Å": {"Ti–Ti": 3.79, "Pt–Pt": 3.84}, "lowest_mixture_of_other_formulas": [{"formula": "TiRh3", "space_group": "Pm-3m", "share_of_atoms": 0.5, "formation_energy_eV_per_atom": -0.671, "structure_is_from": "the Materials Project"}, {"formula": "TiRh2Pt", "space_group": "P4/mmm", "share_of_atoms": 0.5, "formation_energy_eV_per_atom": -0.817, "structure_is_from": "Alexandria"}], "energy_above_that_mixture_meV_per_atom": -3}, "notes_on_the_results": {"notes": ["The relaxed crystal is itself among the listed phases, one built by analogy with a form of Ti₂Rh₅Ge.", "No lower state came from starting with parallel spins."]}, "run_times": {"relaxation_and_ground_state": ["The learned potential PET-MAD, first guess at the structure, which DFT may not use (16 atoms): 15 s on 4 vCPUs (AMD EPYC).", "r²SCAN single point, 2 runs (16 atoms): 20 s (140 k-points, light settings) and 32 s (48 k-points, spin-polarised) on 4 vCPUs (Intel Xeon).", "r²SCAN single point, 3 runs (16 atoms): from 8 s (420 k-points) to 15 s (140 k-points, spin-polarised, light settings) on 16 vCPUs, summing to 34 s.", "r²SCAN relaxation, 2 runs (16 atoms): 12 s (420 k-points, 4 steps) and 27 s (180 k-points, 5 steps) on 16 vCPUs.", "r²SCAN single point with band energies (16 atoms, 210 k-points, bands at 195 k-points): 26 s on 16 vCPUs (Intel Xeon).", "r²SCAN single point with density of states (16 atoms, 108 k-points, 864-point k-mesh for the density of states): 30 s on 16 vCPUs (Intel Xeon).", "r²SCAN+SOC single point with density of states (16 atoms, 108 k-points, 864-point k-mesh for the density of states): 86 s on 16 vCPUs (Intel Xeon).", "Together these used 62 vCPU-minutes."]}}